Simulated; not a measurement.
{"formula": "SrSeO4", "space_group": "I4_1/a", "property": "elastic stiffness", "method": {"name": "r²SCAN, from the stresses under strains of about 1% with the atoms relaxed, at 0 K", "program": "dft", "known_error": "In our tests of r²SCAN on semiconductors and insulators without moments, the bulk modulus was typically 6% from the measured one (167 crystals), and the shear modulus 4%, mostly too high (57)."}, "notes": ["The constants are the independent ones, in Voigt's notation, with x along a and y in the plane of a and b.", "The first three moduli are a polycrystal's, as Hill's means of Reuss's and Voigt's bounds, and they give the sound speeds and the Debye temperature. The hydrostatic bulk modulus is a single crystal's, in the limit of zero pressure. The minimum conductivity is Cahill's estimate of what vibrations alone would carry in the same solid fully disordered, at high temperature, and isn't the crystal's.", "An elastically stable crystal can still have unstable vibrations.", "The remaining notes are on the crystal's structure and ground state.", "The gap in r²SCAN is typically 20 to 30% too narrow, by our tests."], "values": {"bulk_modulus_GPa": 77.0, "shear_modulus_GPa": 35.5, "young_modulus_GPa": 92.3, "poisson_ratio": 0.3, "elastically_stable": true, "elastic_constants_GPa": {"C11": 133, "C12": 61.6, "C13": 49.9, "C33": 111, "C44": 38.3, "C66": 40.2, "C16": -18.4}, "density_g_per_cm3": 4.59, "hydrostatic_bulk_modulus_GPa": 76.5, "bulk_modulus_bounds_GPa": [76.5, 77.6], "shear_modulus_bounds_GPa": [33.3, 37.6], "universal_anisotropy_index": 0.66, "bulk_over_shear_modulus": 2.17, "young_moduli_along_x_y_z_GPa": [79.3, 79.3, 84.9], "linear_compressibilities_along_x_y_z_per_TPa": [3.68, 3.68, 5.72], "longitudinal_sound_speed_km_per_s": 5.21, "transverse_sound_speed_km_per_s": 2.78, "mean_sound_speed_km_per_s": 3.11, "debye_temperature_K": 385, "minimum_lattice_thermal_conductivity_W_per_m_K": 1.0}, "measured": ["Measured on SrSeO4 (P21/c): density 4.25 g/cm³.", "Measured on SrSeO4 (orthorhombic): density 4.25 g/cm³ (298 K)."], "structure": {"origin_choice": 2, "cell": {"a": 5.237, "c": 12.178}, "sites": [["Sr", "4a", 0, 0.25, 0.125], ["Se", "4b", 0, 0.25, 0.625], ["O", "16f", 0.1157, 0.0142, 0.6994]], "relaxed_in": "r²SCAN", "starting_structure": "a guess, made by putting other elements into another crystal's structure, and relaxing or resizing it with learned potentials"}, "ground_state": {"method": "r²SCAN", "program": "dft", "energy_above_hull_meV_per_atom": 9, "magnetic_order": "none"}, "notes_on_the_results": {"notes": ["The remaining notes are on the crystal's structure and ground state.", "The crystal lies 9 meV per atom above another structure of this formula, a measured one (COD 9014342) in space group P2_1/c."]}, "run_times": {"this_property": ["r²SCAN relaxation in a fixed cell for the elastic constants, 5 runs (12 atoms, 128 k-points): from 7 s (1 step) to 29 s (5 steps) on 16 vCPUs (Intel Xeon), summing to 78 s."]}}